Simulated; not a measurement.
{"formula": "Li3MnPtO6", "space_group": "C2", "property": "electric field gradients and quadrupole couplings", "method": {"name": "r²SCAN", "program": "dft", "known_error": "In our tests on 74 crystals, none a known magnet or with a U, 83 quadrupole couplings lay typically 10% from the measured ones, but small ones can be far off, and in four salts with nearly degenerate d orbitals Fe's Mössbauer splittings were mostly 1.6 to 3 times too large."}, "notes": ["The gradients are for atoms at rest. Vzz is the tensor's principal value of largest size. A coupling is the size of eQVzz/h, for the isotope's tabulated quadrupole moment Q (Stone, IAEA, INDC(NDS)-0833, 2021). A site's number counts its element's sites in the structure's order.", "Spin–orbit coupling is left out, which can move the gradients at and beside Pt. In our tests it moved some heavy elements' by next to nothing, and Bi's in Bi₂Se₃ by over half.", "The gradients are those of the magnetic state, whose order, uneven filling of the orbitals or slight distortion can give a site a gradient or an asymmetry that the structure's symmetry forbids. Where it makes a site's atoms differ, the largest is given. An NQR line leaves out the hyperfine field of that order, which would split it.", "The remaining notes are on the crystal's structure and ground state.", "Without a U, r²SCAN can turn an insulating oxide or halide with moments into a metal.", "r²SCAN can give a metal moments that are too large, or that the real one lacks, and can choose the wrong order."], "caution": "Some of these results are doubtful; see the notes after them.", "structure": {"cell": {"a": 5.117, "b": 8.602, "c": 5.163, "beta": 111.65}, "sites": [["Li", "2a", 0, 0, 0], ["Li", "2a", 0, 0.3415, 0], ["Li", "2b", 0, 0.5022, 0.5], ["Mn", "2b", 0, 0.8229, 0.5], ["Pt", "2b", 0, 0.1644, 0.5], ["O", "4c", 0.219, 0.9852, 0.7207], ["O", "4c", 0.235, 0.8229, 0.2845], ["O", "4c", 0.2453, 0.1737, 0.2747]], "relaxed_in": "r²SCAN", "starting_structure": "a calculated one from the Open Quantum Materials Database"}, "values": {"sites": {"Li1": {"Vzz_1e21_V_per_m2": -0.05, "asymmetry": 0.88, "isotope": "7Li", "quadrupole_coupling_size_MHz": 0.051, "highest_NQR_line_MHz": 0.029}, "Li2": {"Vzz_1e21_V_per_m2": 0.18, "asymmetry": 0.3, "isotope": "7Li", "quadrupole_coupling_size_MHz": 0.17, "highest_NQR_line_MHz": 0.086}, "Li3": {"Vzz_1e21_V_per_m2": -0.06, "asymmetry": 0.13, "isotope": "7Li", "quadrupole_coupling_size_MHz": 0.057, "highest_NQR_line_MHz": 0.028}, "Mn": {"Vzz_1e21_V_per_m2": 2.67, "asymmetry": 0.03, "Vzz_axis": "at 81° to its shortest bond (to O)", "isotope": "55Mn", "quadrupole_coupling_size_MHz": 21.3, "highest_NQR_line_MHz": 6.39}, "Pt": {"Vzz_1e21_V_per_m2": null}, "O1": {"Vzz_1e21_V_per_m2": -9.33, "asymmetry": 0.86, "isotope": "17O", "quadrupole_coupling_size_MHz": 5.78, "highest_NQR_line_MHz": 1.56}, "O2": {"Vzz_1e21_V_per_m2": 7.81, "asymmetry": 0.47, "isotope": "17O", "quadrupole_coupling_size_MHz": 4.83, "highest_NQR_line_MHz": 1.39}, "O3": {"Vzz_1e21_V_per_m2": 9.19, "asymmetry": 0.95, "isotope": "17O", "quadrupole_coupling_size_MHz": 5.69, "highest_NQR_line_MHz": 1.52}}}, "ground_state": {"method": "r²SCAN", "program": "dft", "energy_above_hull_meV_per_atom": 83, "magnetic_order": "ferrimagnetic"}, "notes_on_the_results": {"notes": ["In 10²¹ V/m², Vzz comes out as −20.1 (asymmetry 0.02) at Pt. That isn't given as a value, since it's what is left of large parts that cancel, on which our codes have disagreed.", "By Löwdin's projections, Mn's d orbitals hold 5.03 electrons, and dxy + dx²−y² − (dxz + dyz)/2 − dz² is +0.04, with z along the axis of Vzz. These counts move charge from anions to cations, so they compare only between sites with like neighbours, and to about 0.03 electron. A positive imbalance makes Vzz more positive, but uneven p orbitals, which aren't counted, often outweigh it.", "At Li1, Li2, Li3, O1, O2 and O3, a coarser mesh of k-points may change the gradient by up to a quarter, or by 0.04 × 10²¹ V/m² where it is small.", "Where the asymmetry is near 1, Vzz's sign and axis say little.", "The remaining notes are on the crystal's structure and ground state.", "Spin–orbit coupling takes the ground state's density of states at the Fermi level from 0.14 to 0.23 per eV per atom."]}, "run_times": {"this_property": ["r²SCAN single point with electric field gradients, 2 runs (11 atoms, spin-polarised): 81 s (768 k-points) and 3.0 min (2,028 k-points) on 16 vCPUs (Intel Xeon).", "r²SCAN single point (11 atoms, 768 k-points, spin-polarised): 78 s on 16 vCPUs (Intel Xeon).", "Together these used 91 vCPU-minutes."]}}